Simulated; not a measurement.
{"material": "Pnma GeSe(100) on P2₁/m PbTi₃O₇(101)", "family": "junctions of semiconductors and insulators", "design": {"substrate": "PbTi3O7", "film": "GeSe", "fit": 1}, "method": "One abrupt interface between two stoichiometric slabs in vacuum, at 0 K, with the film strained to the substrate. Indices are on the axes of each space group's standard setting. Each crystal was relaxed beforehand in r²SCAN+rVV10 in VASP. The learned potential PET-MAD ranked its faces and endings, and with D3 chose the arrangement, and but for magnetic metals and some other magnets set the film's thinning and inner displacements and each slab's far face, which DFT holds as they are. r²SCAN+rVV10 in our DFT code (PAW, 480 eV, dipole correction) relaxed up to 6 Å on each side of the interface, and the same atoms of each slab alone, for up to three pairs of endings. The values are those of the pair with the highest work of separation less the cost of its two cuts, which is the potential's less what the bare slabs gain in DFT. Band edges are those of the unstrained bulk crystals in HSE06, plus any spin–orbit shift from r²SCAN in VASP, lined up by the atoms' potentials in each slab's middle, and followed to the interface along any field there.", "check_against_measurements": {"summary": "The valence offsets were compared with published measurements on 103 pairs, whatever face was measured, and the conduction offsets on 40, many of them derived from measured gaps. They were 0.91 and 0.93 eV off (root mean square). Half of the valence offsets were within 0.38 eV, but 19 missed by over 1 eV, and the worst by 3.9 eV. Sorted afterwards, those with a face that is said to be made neutral by a partly filled plane, or with a warning of a field, did no better than predicting no change, and those with a gap of over 6 eV were about 1.2 eV off. The work and the dipole are unchecked. About a fifth of the library was added after this comparison: most of its magnets, ordered alloys and semimetals, every crystal of over 24 atoms, and those with Pr, Nd or a noble gas.", "properties": {"valence offset": {"bar": "missed, with a mean error in a change of 0.92 eV, against a bar of 0.35 and 1.76 for predicting no change", "least_change_taken_as_resolved": "0.95 eV"}, "conduction offset": {"bar": "missed, with a mean error in a change of 0.70 eV, against a bar of 0.35 and 1.42 for predicting no change", "least_change_taken_as_resolved": "0.95 eV"}}}, "warnings": ["Nothing tests how far the two crystals would react in time, or whether this interface could be grown. Other faces, endings or oxygen contents can give very different values."], "caution": "Some of these results are doubtful; see the notes after them.", "substrate": {"formula": "PbTi3O7", "space_group": "P2_1/m", "lattice_lengths_A": [6.585, 3.808, 10.722], "face": "(101)", "cells_in_the_ending": 1, "outer_planes_before_relaxing": "O, TiO at 1.0 Å, PbO at 1.2 Å, TiO at 1.6 Å (the cut goes through a plane of TiO₂, and leaves it partly filled, with O)", "on_the_relaxed_bare_face": "each element's outermost atom lies at a depth of 0.0 Å for O, 1.1 Å for Pb and 1.2 Å for Ti", "hse06_gap_eV": 3.29, "r2scan_rvv10_gap_without_spin_orbit_coupling_eV": 2.32, "spin_orbit_coupling_included": true, "bare_ionisation_energy_eV": 6.94, "bare_electron_affinity_eV": 3.65}, "film": {"formula": "GeSe", "space_group": "Pnma", "lattice_lengths_A": [10.904, 3.785, 4.571], "face": "(100)", "cells_in_the_ending": 1, "outer_planes_before_relaxing": "GeSe, GeSe at 2.6 Å", "on_the_relaxed_bare_face": "each element's outermost atom lies at a depth of 0.0 Å for Ge and 0.2 Å for Se", "note": "The lattice lengths are the unstrained crystal's, and the bare levels the strained film's.", "hse06_gap_eV": 1.33, "r2scan_rvv10_gap_without_spin_orbit_coupling_eV": 1.04, "spin_orbit_coupling_included": true, "bare_ionisation_energy_eV": 4.92, "bare_electron_affinity_eV": 3.59}, "fit": "3 cells of GeSe(100) on 1 of PbTi₃O₇(101), with [010] along [010], in 50.9 Å² and 148 atoms; the film is strained by +0.6% and −2.6% in the plane and +0.8% along its normal", "values": {"valence_offset_eV": 2.38, "conduction_offset_eV": 0.43, "work_of_separation_J_per_m2": 0.4, "shortest_distance_across_A": 1.98, "interface_dipole_eV": 0.36, "alignment": "staggered (type II), with the lower conduction edge in PbTi₃O₇ and the higher valence edge in GeSe"}, "standard_errors": {}, "definitions": {"valence_offset_eV": "The film's valence edge less the substrate's.", "conduction_offset_eV": "The film's conduction edge less the substrate's.", "work_of_separation_J_per_m2": "The energy to part the interface into two relaxed slabs, with the film still strained.", "shortest_distance_across_A": "The shortest distance between an atom of the substrate and one of the film.", "interface_dipole_eV": "How far joining raises the film's levels against the substrate's, from where a common vacuum level puts them."}, "search": ["the learned potential PET-MAD, with D3's dispersion, relaxed 32 placings, and has a work of separation of 0.44 J/m² for this one", "PbTi₃O₇ ends, before relaxing and in one cell of its face, in O, TiO at 1.0 Å, PbO at 1.2 Å, TiO at 1.6 Å (the cut goes through a plane of TiO₂, and leaves it partly filled, with O)", "GeSe ends, before relaxing and in one cell of its face, in GeSe, GeSe at 2.6 Å"], "other_endings": [], "bonding": "shortest distance across 1.98 Å (Ge–O, the film's atom first); contacts within 1.17 times their covalent radii and 0.7 Å of both atoms' shortest: Ge–O 2.0 per nm² at 1.98 Å, Se–Pb 2.0 per nm² at 3.01 Å", "structure": {"cell_A": [[3.808, 0.0, 0.0], [0.0, 13.357, 0.0], [0.0, 0.0, 64.0]], "symbols": "O Ti O Pb O O Ti O O Ti O O Ti O O Ti O O Pb O Ti O O Ti O Pb O O Ti O O Ti O O Ti O O Ti O O Pb O Ti O O Ti O Pb O O Ti O O Ti O O Ti O O Ti O O Pb O Ti O O Ti O Pb O O Ti O O Ti O O Ti O O Ti O O Pb O Ti O Ge Se Se Ge Ge Se Se Ge Ge Se Se Ge Ge Se Se Ge Ge Se Se Ge Ge Se Se Ge Ge Se Se Ge Ge Se Se Ge Ge Se Se Ge Ge Se Se Ge Ge Se Se Ge Ge Se Se Ge Ge Se Se Ge Ge Se Se Ge Ge Se Se Ge", "substrate_atoms": 88, "positions_from_the_learned_potential_A": [[0.99, 5.74, 7.58], [0.92, 7.01, 8.76], [2.85, 7.44, 8.73], [2.53, 4.25, 8.68], [0.95, 9.07, 9.03], [0.9, 2.79, 9.31], [2.84, 9.31, 9.51], [2.84, 11.17, 9.62], [1.02, 5.86, 10.25], [2.84, 12.78, 10.52], [0.93, 13.22, 10.28], [2.83, 1.43, 10.81], [0.91, 1.84, 10.81], [2.85, 8.76, 11.2], [0.95, 3.61, 11.89], [0.96, 5.44, 12.01], [2.84, 12.18, 12.2], [2.86, 5.71, 12.46], [0.95, 10.55, 12.55], [0.95, 7.41, 12.67], [2.86, 7.76, 12.84], [0.94, 1.31, 12.9], [2.86, 9.36, 13.72], [0.95, 2.87, 13.81], [2.86, 3.24, 13.99], [2.86, 0.02, 14.16], [0.95, 4.94, 14.19], [0.95, 11.84, 14.49], [2.86, 5.15, 14.68], [2.86, 7.06, 14.8], [0.95, 1.94, 15.51], [2.86, 8.84, 15.69], [0.95, 9.2, 15.7], [2.86, 10.79, 16.2], [0.95, 11.15, 16.21], [2.86, 4.7, 16.39], [0.95, 12.93, 17.09], [0.95, 1.48, 17.22], [2.86, 8.15, 17.41], [2.86, 1.69, 17.7], [0.95, 6.61, 17.74], [0.95, 3.39, 17.91], [2.86, 3.76, 18.09], [0.95, 10.63, 18.17], [2.86, 5.36, 18.95], [0.95, 12.23, 19.04], [2.86, 12.6, 19.22], [2.86, 9.38, 19.39], [0.95, 0.94, 19.42], [0.95, 7.85, 19.72], [2.86, 1.15, 19.91], [2.86, 3.06, 20.03], [0.95, 11.29, 20.74], [2.86, 4.85, 20.92], [0.95, 5.2, 20.93], [2.86, 6.79, 21.43], [0.95, 7.15, 21.44], [2.86, 0.7, 21.62], [0.95, 8.93, 22.32], [0.95, 10.84, 22.45], [2.86, 4.15, 22.64], [2.86, 11.05, 22.94], [0.95, 2.61, 22.97], [0.95, 12.75, 23.14], [2.86, 13.12, 23.32], [0.95, 6.62, 23.39], [2.86, 1.31, 24.27], [0.96, 8.23, 24.25], [2.86, 8.57, 24.46], [2.86, 5.45, 24.54], [0.95, 10.28, 24.66], [0.95, 3.8, 24.95], [2.86, 10.55, 25.09], [2.85, 12.37, 25.27], [0.95, 7.18, 25.9], [2.85, 0.8, 26.31], [0.95, 1.19, 26.35], [2.86, 2.75, 26.86], [0.96, 3.21, 26.62], [2.86, 10.08, 26.85], [0.95, 4.81, 27.56], [0.95, 6.66, 27.58], [2.86, 13.25, 27.88], [2.86, 6.94, 28.03], [0.96, 11.97, 28.52], [0.95, 8.54, 28.35], [2.86, 8.93, 28.27], [2.86, 10.18, 29.57], [0.98, 12.61, 56.42], [2.88, 10.9, 56.24], [0.98, 13.12, 53.94], [2.88, 1.47, 53.76], [1.01, 11.4, 50.89], [2.92, 13.09, 50.64], [1.01, 1.96, 48.38], [2.92, 0.28, 48.13], [1.01, 12.6, 45.4], [2.92, 10.92, 45.14], [1.01, 13.14, 42.89], [2.91, 1.47, 42.63], [1.01, 11.4, 39.91], [2.92, 13.09, 39.65], [1.01, 1.96, 37.39], [2.92, 0.28, 37.14], [0.97, 12.24, 34.36], [2.88, 10.6, 34.34], [0.97, 12.72, 31.53], [2.88, 1.14, 31.35], [0.98, 8.16, 56.42], [2.88, 6.45, 56.24], [0.98, 8.66, 53.94], [2.88, 10.38, 53.76], [1.01, 6.95, 50.89], [2.92, 8.64, 50.64], [1.01, 10.87, 48.38], [2.92, 9.18, 48.13], [1.01, 8.15, 45.4], [2.92, 6.46, 45.14], [1.01, 8.69, 42.89], [2.91, 10.37, 42.63], [1.01, 6.95, 39.91], [2.92, 8.64, 39.65], [1.01, 10.87, 37.39], [2.92, 9.18, 37.14], [0.97, 7.92, 34.1], [2.88, 6.17, 33.94], [0.97, 8.4, 31.61], [2.87, 10.15, 31.49], [0.98, 3.71, 56.42], [2.88, 2.0, 56.24], [0.98, 4.21, 53.94], [2.88, 5.92, 53.76], [1.01, 2.5, 50.89], [2.92, 4.19, 50.64], [1.01, 6.42, 48.38], [2.92, 4.73, 48.13], [1.01, 3.7, 45.4], [2.92, 2.01, 45.14], [1.01, 4.24, 42.89], [2.91, 5.92, 42.63], [1.01, 2.5, 39.91], [2.92, 4.19, 39.65], [1.01, 6.42, 37.39], [2.92, 4.73, 37.14], [0.97, 3.39, 34.01], [2.88, 1.65, 33.83], [0.98, 3.95, 31.54], [2.88, 5.69, 31.45]], "relaxed_positions_A": [[0.99, 5.74, 7.58], [0.92, 7.01, 8.76], [2.85, 7.44, 8.73], [2.53, 4.25, 8.68], [0.95, 9.07, 9.03], [0.9, 2.79, 9.31], [2.84, 9.31, 9.51], [2.84, 11.17, 9.62], [1.02, 5.86, 10.25], [2.84, 12.78, 10.52], [0.93, 13.22, 10.28], [2.83, 1.43, 10.81], [0.91, 1.84, 10.81], [2.85, 8.76, 11.2], [0.95, 3.61, 11.89], [0.96, 5.44, 12.01], [2.84, 12.18, 12.2], [2.86, 5.71, 12.46], [0.95, 10.55, 12.55], [0.95, 7.41, 12.67], [2.86, 7.76, 12.84], [0.94, 1.31, 12.9], [2.86, 9.36, 13.72], [0.95, 2.87, 13.81], [2.86, 3.24, 13.99], [2.86, 0.02, 14.16], [0.95, 4.94, 14.19], [0.95, 11.84, 14.49], [2.86, 5.15, 14.68], [2.86, 7.06, 14.8], [0.95, 1.94, 15.51], [2.86, 8.84, 15.69], [0.95, 9.2, 15.7], [2.86, 10.79, 16.2], [0.95, 11.15, 16.21], [2.86, 4.7, 16.39], [0.95, 12.93, 17.09], [0.95, 1.48, 17.22], [2.86, 8.15, 17.41], [2.86, 1.69, 17.7], [0.95, 6.61, 17.74], [0.95, 3.39, 17.91], [2.86, 3.76, 18.09], [0.95, 10.63, 18.17], [2.86, 5.36, 18.95], [0.95, 12.23, 19.04], [2.86, 12.6, 19.22], [2.86, 9.38, 19.39], [0.95, 0.94, 19.42], [0.95, 7.85, 19.72], [2.86, 1.15, 19.91], [2.86, 3.06, 20.03], [0.95, 11.29, 20.74], [2.86, 4.85, 20.92], [0.95, 5.2, 20.93], [2.86, 6.79, 21.43], [0.95, 7.15, 21.44], [2.86, 0.7, 21.62], [0.95, 8.93, 22.32], [0.95, 10.84, 22.45], [2.86, 4.15, 22.64], [2.86, 11.05, 22.94], [0.95, 2.61, 22.97], [0.95, 12.75, 23.14], [2.86, 13.12, 23.32], [0.95, 6.62, 23.38], [2.86, 1.32, 24.24], [0.95, 8.23, 24.26], [2.86, 8.58, 24.45], [2.86, 5.44, 24.57], [0.95, 10.28, 24.65], [0.95, 3.8, 24.95], [2.86, 10.55, 25.1], [2.86, 12.38, 25.26], [0.95, 7.19, 25.89], [2.86, 0.78, 26.32], [0.95, 1.18, 26.33], [2.86, 2.75, 26.84], [0.95, 3.19, 26.63], [2.86, 10.08, 26.84], [0.95, 4.82, 27.52], [0.95, 6.66, 27.58], [2.86, 13.26, 27.89], [2.86, 6.94, 28.02], [0.96, 12.0, 28.62], [0.95, 8.54, 28.34], [2.86, 8.94, 28.28], [2.86, 10.19, 29.56], [0.94, 12.46, 56.34], [2.85, 10.75, 56.16], [0.94, 12.96, 53.86], [2.84, 1.31, 53.67], [0.97, 11.25, 50.81], [2.88, 12.94, 50.56], [0.98, 1.8, 48.3], [2.88, 0.12, 48.04], [0.98, 12.45, 45.32], [2.88, 10.76, 45.06], [0.97, 12.98, 42.81], [2.88, 1.31, 42.55], [0.97, 11.25, 39.82], [2.88, 12.94, 39.57], [0.98, 1.8, 37.31], [2.88, 0.12, 37.06], [0.97, 12.2, 34.53], [2.88, 10.59, 34.33], [0.97, 12.81, 31.52], [2.88, 1.2, 31.31], [0.94, 8.0, 56.34], [2.85, 6.29, 56.16], [0.94, 8.51, 53.86], [2.84, 10.22, 53.67], [0.97, 6.79, 50.81], [2.88, 8.48, 50.56], [0.98, 10.71, 48.3], [2.88, 9.02, 48.04], [0.98, 7.99, 45.32], [2.88, 6.3, 45.06], [0.97, 8.53, 42.81], [2.88, 10.22, 42.55], [0.97, 6.79, 39.82], [2.88, 8.48, 39.57], [0.98, 10.71, 37.31], [2.88, 9.02, 37.06], [0.97, 7.93, 34.13], [2.88, 6.19, 33.94], [0.97, 8.44, 31.65], [2.87, 10.2, 31.54], [0.94, 3.55, 56.34], [2.85, 1.84, 56.16], [0.94, 4.05, 53.86], [2.84, 5.76, 53.67], [0.97, 2.34, 50.81], [2.88, 4.03, 50.56], [0.98, 6.26, 48.3], [2.88, 4.57, 48.04], [0.98, 3.54, 45.32], [2.88, 1.85, 45.06], [0.97, 4.08, 42.81], [2.88, 5.76, 42.55], [0.97, 2.34, 39.82], [2.88, 4.03, 39.57], [0.98, 6.26, 37.31], [2.88, 4.57, 37.06], [0.97, 3.38, 34.03], [2.88, 1.66, 33.79], [0.97, 3.99, 31.56], [2.88, 5.72, 31.45]], "largest_force_eV_per_A": 0.059}, "notes_on_the_results": {"warnings": ["PbTi₃O₇'s bare levels, and so the dipole, are those of its partly filled plane, and may be far from a real surface's. So may the line-up, where the crystals hardly bond.", "The calculated cell of GeSe differs in shape from its measured one by over 5%, so the fit and the strains may not be the real crystal's."]}, "run_times": ["structure search with the learned potential PET-MAD and D3 (148 atoms): 350 s on 16 vCPUs (AMD EPYC).", "r²SCAN+rVV10 potentials and edges of a bulk crystal in our DFT code, 2 runs (8 to 22 atoms): 7 to 18 s each on 16 vCPUs (AMD EPYC).", "HSE06 band edges of a bulk crystal in our DFT code (22 atoms): 10 s on 60 vCPUs (AMD EPYC).", "HSE06 band edges of a bulk crystal in our DFT code (8 atoms): 10 s on 16 vCPUs (AMD EPYC).", "r²SCAN+rVV10 relaxation of a slab in our DFT code, 3 runs (60 to 148 atoms): 78 to 610 s each on 16 vCPUs (Intel Xeon).", "r²SCAN+rVV10 single point of a slab in our DFT code, 3 runs (60 to 148 atoms): 74 to 371 s each on 16 vCPUs (Intel Xeon)."]}